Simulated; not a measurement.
{"material": "amorphous La₅₉Hf₂₉Al₁₂ oxide", "family": "amorphous high-κ oxides", "design": {"base": "La", "second": "Hf", "second_percent": 29, "third": "Al", "third_percent": 12, "fourth": null, "fourth_percent": 0, "nitrogen": 0}, "nominal_atomic_percent": {"Al": 4.54, "Hf": 10.96, "La": 22.31, "O": 62.19}, "method": "One cell of this glass, which learned potentials quenched from the melt and DFT then relaxed. One cell's values scatter about the glass's. Springs kept the hot anions from pairing. So fast a quench leaves more disorder than a real glass has, and the composition may really crystallise or unmix. VASP then calculated the cells in r²SCAN+rVV10 at one k-point, without spin. A cell counts as relaxed if no force is over 0.15 eV/Å. A learned potential proposes how the ions follow a strain or a field, and directions in which it slides are pinned. That can leave one cell's modulus a fifth too high. The moduli are Voigt's averages, an upper bound. Neighbours are counted within 1.32 times the cation's usual distance to its three nearest anions, and their means are over the cations. The mean bond length averages each kind of bond's median. The formation energy is from the elements' crystals and molecules, whose runs had their own cutoff and k-meshes, with no correction. The electrons' responses are plain r²SCAN's. The spectrum is of independent electrons on a finer mesh, with the empty bands raised by HSE06's shift. Tauc's line is fitted where α is 30,000 to 200,000 per cm, and no gap is given where it ends well below the cells' lowest transitions. The index is at 633 nm, from ε∞ in a finite field, with that spectrum's dispersion.", "check_against_measurements": {"summary": "Against measurements on dense films and bulk glasses of oxides and oxynitrides, this method's mean error, and its root-mean-square error in a change, were: density 1% low and 5% (45 cases); Young's modulus 18% low and 21% (29 cases); index 1% high and 3% (34 cases); dielectric constant κ 3% low and 37% (76 cases); Tauc gap 13% low and 23% (31 cases, and 1 with no value). Over amorphous materials of all sorts, they were 1% high and 2% for 50 bond lengths, and 1% high and 13% for 53 coordination numbers. No formation energy or thermal conductivity was compared.", "properties": {"density": {"bar": "met", "least_change_taken_as_resolved": "12%"}, "Young's modulus": {"bar": "missed, with an error in a change of 21% (23% among films), against a bar of 11% and 64% for predicting no change", "least_change_taken_as_resolved": "26%"}, "refractive index": {"bar": "missed, with an error in a change of 4.1% among films, against a bar of 3.5% and 19% for predicting no change", "least_change_taken_as_resolved": "7%"}, "dielectric constant κ": {"bar": "missed, with an error in a change of 37% (45% among films), against a bar of 15% and 90% for predicting no change", "least_change_taken_as_resolved": "57%"}, "Tauc gap": {"bar": "missed, with an error in a change of 23%, against a bar of 9% and 39% for predicting no change", "least_change_taken_as_resolved": "26%"}, "mean bond length": {"bar": "missed, with an error in a change of 2.7% among films, against a bar of 2% and 22% for predicting no change", "least_change_taken_as_resolved": "4%"}, "mean coordination number": {"bar": "missed, with an error in a change of 13% (15% among films), against a bar of 10% and 69% for predicting no change", "least_change_taken_as_resolved": "17%"}}}, "known_limit": "In the comparison with measurements, five of nine films with much La or Zr had a calculated κ of 1.6 to 1.8 times the measured one, though two of LaLuO₃ had a third too little. So a rise in κ that comes from adding either may not be real.", "atoms_in_the_cell": {"Al": 5, "Hf": 11, "La": 23, "O": 64}, "density_g_per_cm3": 6.874, "youngs_modulus_gpa": 96.191, "mean_coordination": 6.308, "mean_bond_length_angstrom": 2.332, "formation_energy_ev_per_atom": -3.685, "static_dielectric_constant": 23.042, "refractive_index": 2.042, "tauc_gap_ev": 5.403, "bulk_modulus_gpa": 94.755, "shear_modulus_gpa": 36.14, "electronic_dielectric_constant": 4.05, "hse06_gap_between_levels_at_gamma_ev": 5.142, "failures": [], "structure_from_the_learned_potential": {"cubic_cell_side_angstrom": 11.529, "positions_angstrom": {"Al": [[0.335, 0.397, 9.125], [2.165, 9.458, 1.299], [7.22, 9.106, 10.543], [4.796, 3.451, 6.61], [5.192, 1.418, 8.255]], "Hf": [[4.425, 1.055, 4.738], [5.894, 6.66, 1.494], [6.956, 0.77, 11.145], [6.325, 4.38, 3.796], [10.4, 2.506, 11.474], [10.705, 6.555, 5.993], [7.501, 3.854, 0.822], [10.243, 10.709, 5.938], [8.301, 4.421, 6.215], [4.15, 2.481, 1.416], [3.809, 7.659, 3.477]], "La": [[10.217, 4.398, 3.261], [6.649, 4.719, 9.293], [3.201, 0.095, 10.444], [5.411, 10.352, 1.802], [5.602, 6.709, 6.366], [10.418, 5.055, 9.135], [0.427, 2.668, 6.277], [6.167, 10.39, 7.105], [1.121, 0.758, 3.218], [0.556, 8.58, 9.743], [0.129, 7.964, 2.997], [2.308, 10.823, 6.783], [8.219, 8.3, 4.1], [10.118, 10.659, 0.728], [1.609, 5.752, 0.618], [8.103, 1.064, 3.422], [9.239, 6.888, 0.305], [8.933, 1.244, 8.306], [2.604, 4.561, 4.103], [2.245, 6.394, 7.401], [8.759, 8.269, 8.081], [2.287, 3.486, 9.489], [4.2, 7.725, 10.133]], "O": [[11.122, 1.265, 1.328], [0.346, 3.835, 11.068], [5.858, 8.221, 2.998], [3.477, 9.845, 0.209], [6.701, 0.905, 8.989], [2.169, 6.647, 2.979], [6.242, 5.344, 11.525], [4.286, 11.452, 8.401], [2.484, 1.365, 5.43], [10.291, 4.428, 5.688], [3.022, 2.236, 11.3], [9.08, 4.156, 11.065], [7.035, 8.501, 6.117], [5.996, 0.293, 3.689], [1.296, 8.136, 0.561], [9.686, 8.637, 1.934], [10.947, 1.867, 9.483], [1.791, 1.102, 8.436], [6.043, 3.121, 2.147], [9.092, 10.644, 4.253], [7.937, 3.28, 4.511], [11.098, 5.933, 1.825], [5.088, 0.832, 0.574], [11.091, 6.693, 10.602], [2.523, 5.924, 9.895], [3.653, 7.584, 5.434], [8.382, 6.42, 9.612], [8.507, 10.691, 7.233], [3.456, 1.254, 2.833], [4.073, 7.074, 0.968], [8.917, 6.175, 7.007], [5.431, 1.64, 6.511], [10.109, 1.259, 6.147], [0.612, 3.111, 3.946], [8.595, 3.572, 8.025], [4.538, 3.02, 8.462], [0.711, 10.912, 10.508], [6.823, 8.033, 0.365], [0.828, 4.291, 7.889], [9.943, 6.696, 4.105], [3.156, 9.401, 2.792], [4.281, 10.785, 5.612], [7.729, 11.484, 1.41], [11.272, 10.77, 7.909], [4.826, 3.239, 4.674], [5.042, 6.324, 8.549], [6.577, 8.784, 8.924], [0.55, 10.839, 5.075], [9.008, 9.184, 10.494], [3.021, 4.054, 1.873], [1.009, 6.122, 5.39], [8.971, 1.013, 10.826], [6.592, 2.767, 10.957], [6.287, 4.38, 6.826], [7.552, 5.417, 2.248], [2.594, 8.701, 8.618], [3.46, 4.616, 6.432], [4.908, 5.797, 3.352], [6.214, 10.449, 10.941], [9.017, 2.856, 1.771], [10.107, 8.594, 5.911], [7.266, 5.811, 4.916], [11.435, 7.096, 7.87], [0.743, 10.296, 1.977]]}}, "structure_relaxed_by_dft": {"cubic_cell_side_angstrom": 11.513, "positions_angstrom": {"Al": [[0.338, 0.392, 9.134], [2.166, 9.443, 1.313], [7.201, 9.091, 10.525], [4.777, 3.446, 6.592], [5.2, 1.427, 8.227]], "Hf": [[4.413, 1.057, 4.724], [5.878, 6.651, 1.51], [6.945, 0.759, 11.109], [6.311, 4.363, 3.788], [10.366, 2.506, 11.474], [10.679, 6.54, 5.993], [7.469, 3.854, 0.813], [10.243, 10.694, 5.915], [8.287, 4.403, 6.204], [4.144, 2.468, 1.4], [3.817, 7.663, 3.5]], "La": [[10.184, 4.385, 3.266], [6.648, 4.712, 9.27], [3.243, 0.075, 10.411], [5.424, 10.329, 1.797], [5.634, 6.711, 6.348], [10.401, 5.04, 9.125], [0.442, 2.643, 6.274], [6.157, 10.377, 7.088], [1.113, 0.755, 3.223], [0.583, 8.54, 9.762], [0.143, 7.939, 3.012], [2.326, 10.79, 6.797], [8.227, 8.307, 4.075], [10.11, 10.632, 0.742], [1.61, 5.73, 0.629], [8.106, 1.064, 3.401], [9.199, 6.87, 0.322], [8.942, 1.234, 8.28], [2.596, 4.557, 4.098], [2.259, 6.408, 7.381], [8.767, 8.268, 8.073], [2.269, 3.476, 9.47], [4.21, 7.713, 10.136]], "O": [[11.065, 1.263, 1.373], [0.35, 3.814, 11.047], [5.862, 8.212, 3.01], [3.463, 9.813, 0.206], [6.703, 0.907, 8.967], [2.184, 6.649, 2.984], [6.233, 5.351, 11.504], [4.3, 11.44, 8.366], [2.495, 1.392, 5.434], [10.284, 4.431, 5.699], [3.019, 2.211, 11.268], [9.063, 4.15, 11.052], [7.053, 8.499, 6.1], [5.997, 0.287, 3.692], [1.282, 8.12, 0.59], [9.669, 8.611, 1.931], [10.932, 1.865, 9.464], [1.804, 1.094, 8.452], [6.03, 3.113, 2.145], [9.14, 10.639, 4.197], [7.927, 3.267, 4.5], [11.083, 5.903, 1.842], [5.091, 0.825, 0.569], [11.052, 6.678, 10.604], [2.476, 5.977, 9.875], [3.651, 7.576, 5.461], [8.35, 6.409, 9.602], [8.501, 10.687, 7.192], [3.442, 1.245, 2.815], [4.062, 7.06, 0.967], [8.876, 6.165, 7.0], [5.429, 1.643, 6.485], [10.083, 1.266, 6.09], [0.604, 3.115, 3.932], [8.574, 3.554, 8.02], [4.524, 3.016, 8.442], [0.695, 10.878, 10.514], [6.782, 8.038, 0.368], [0.822, 4.275, 7.864], [9.918, 6.687, 4.107], [3.163, 9.395, 2.796], [4.271, 10.765, 5.6], [7.714, 11.442, 1.389], [11.229, 10.783, 7.902], [4.808, 3.236, 4.664], [5.007, 6.31, 8.519], [6.566, 8.758, 8.902], [0.58, 10.816, 5.092], [8.987, 9.182, 10.484], [3.038, 4.056, 1.859], [1.001, 6.157, 5.367], [8.964, 1.024, 10.814], [6.55, 2.762, 10.943], [6.274, 4.367, 6.804], [7.535, 5.413, 2.241], [2.6, 8.735, 8.59], [3.43, 4.594, 6.417], [4.899, 5.797, 3.37], [6.174, 10.431, 10.893], [8.987, 2.849, 1.763], [10.108, 8.591, 5.892], [7.268, 5.79, 4.899], [11.392, 7.103, 7.866], [0.747, 10.28, 1.994]]}}, "run_times": ["melt and quench on the learned potential PET-MAD-S 1.6, 6 runs (98 to 103 atoms): 5,040 to 12,288 s each on 4 vCPUs (Intel Xeon).", "r²SCAN+rVV10 relaxation in VASP, 6 runs (98 to 103 atoms): 616 to 4,228 s each on 16 vCPUs (AMD EPYC, Intel Xeon).", "r²SCAN response to a field in VASP, 4 runs (98 to 103 atoms): 1,435 to 3,027 s each on 16 vCPUs (AMD EPYC, Intel Xeon).", "r²SCAN+rVV10 force constants in VASP, 4 runs (98 to 103 atoms): 805 to 1,762 s each on 16 vCPUs (AMD EPYC).", "r²SCAN+rVV10 elastic constants in VASP, 6 runs (98 to 103 atoms): 1,482 to 2,753 s each on 16 vCPUs (AMD EPYC, Intel Xeon).", "HSE06 levels in VASP, 4 runs (98 to 103 atoms): 347 to 615 s each on 16 vCPUs (AMD EPYC, Intel Xeon).", "r²SCAN optical spectrum in VASP, 4 runs (98 to 103 atoms): 705 to 1,487 s each on 16 vCPUs (AMD EPYC, Intel Xeon)."]}